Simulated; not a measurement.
{"formula": "V2MoTe6", "space_group": "C2/m", "property": "magnetic ordering temperature, exchange couplings and magnons", "method": {"name": "r²SCAN linear response, with a classical Monte Carlo", "program": "The DFT code and UppASD 6.0.2"}, "notes": ["The spins are turned slightly, with all the electrons free to relax, and the energy is mapped on E = −Σ J e·e over pairs of unit vectors, so a positive J favours parallel spins.", "The response is on a k-mesh of 405 points, with 102 empty bands and a smearing of 0.1 eV.", "The model leaves out anisotropy, which can hold a collinear order against a small gain.", "The Curie–Weiss temperature is much rougher than an ordering temperature, and can have the wrong sign where couplings compete.", "A coupling's neighbours are the number of such pairs that an atom of its first site has, on average.", "The values leave out spin–orbit coupling.", "The remaining notes are on the crystal's structure and ground state.", "r²SCAN+rVV10 can give a metal moments that are too large, or that the real one lacks, and can choose the wrong order."], "caution": "Some of these results are doubtful; see the notes after them.", "values": {"neel_temperature_K": 102, "mean_field_temperature_K": 206, "curie_weiss_temperature_K": -168, "model_keeps_the_order": false, "magnon_bandwidth_meV": null, "mean_spins_with_what_they_induce_μB": {"V": 0.77}, "chief_couplings": [{"pair": "V–V", "distance_Å": 3.57, "neighbours": 2, "spins": "parallel", "J_meV": 6.0}, {"pair": "V–V", "distance_Å": 4.08, "neighbours": 2, "spins": "opposed", "J_meV": -7.1}, {"pair": "V–V", "distance_Å": 5.62, "neighbours": 1, "spins": "opposed", "J_meV": -14.8}, {"pair": "V–V", "distance_Å": 6.49, "neighbours": 2, "spins": "opposed", "J_meV": -3.4}, {"pair": "V–V", "distance_Å": 6.66, "neighbours": 2, "spins": "opposed", "J_meV": -5.4}, {"pair": "V–V", "distance_Å": 7.14, "neighbours": 2, "spins": "parallel", "J_meV": -4.5}, {"pair": "V–V", "distance_Å": 8.89, "neighbours": 8, "spins": "parallel", "J_meV": -0.24}, {"pair": "V–V", "distance_Å": 10.72, "neighbours": 2, "spins": "parallel", "J_meV": 3.6}, {"pair": "V–V", "distance_Å": 10.72, "neighbours": 4, "spins": "parallel", "J_meV": -2.0}]}, "structure": {"cell": {"a": 17.423, "b": 3.571, "c": 8.149, "beta": 113.23}, "sites": [["V", "4i", 0.3482, 0, 0.6988], ["Mo", "2a", 0, 0, 0], ["Te", "4i", 0.1687, 0, 0.0764], ["Te", "4i", 0.1729, 0, 0.5685], ["Te", "4i", 0.495, 0, 0.2528]], "relaxed_in": "r²SCAN+rVV10", "starting_structure": "a calculated one from the Alexandria database"}, "ground_state": {"method": "r²SCAN+rVV10", "program": "dft", "energy_above_hull_meV_per_atom": 122, "magnetic_order": "antiferromagnetic"}, "notes_on_the_results": {"notes": ["In this calculation it is a metal.", "All of one atom's couplings add up to: V +52.7 meV. In such a sum each counts as positive where it favours this order. The model fades them out between 7 and 14 Å, and each sum is of the faded ones, though the chief couplings are given whole. In the model, parallel spins lie 48 meV per spin above this order, with the structure held.", "Cooled in UppASD, the model ends in another collinear order, 0.23 meV per spin below this order. That gain is 0.9% of the cooled state's energy. In that state the V–V pairs at 7.21 Å that are opposed in this order have a mean cosine of +1.00, and the V–V pairs at 8.89 Å that are parallel in this order have a mean cosine of −1.00.", "In a classical Monte Carlo (UppASD) the cooled state orders at 102 K, against 206 K in mean field. That state isn't the collinear order that was calculated, but is nearly level with it and has no net moment either, so its temperatures are taken for the crystal's. In one direction its order has next to no stiffness, since its layers or chains are hardly coupled or since couplings cancel, and a lone layer or chain of such spins never quite orders. So the Monte Carlo's figure is only an estimate: the temperature at which the order spreads across the finite sample that was simulated, or across one of its layers. Whether and where the real crystal orders would depend on its anisotropy and on quantum fluctuations, which are left out.", "Moments this small change their size as they turn, which the model leaves out, so the temperatures may be wrong by a factor of two or more.", "The remaining notes are on the crystal's structure and ground state.", "Against the structure on which the magnetic orders were first compared, the lowest one's relaxation shifts atoms by up to 0.11 Å.", "The ground state's bands, in r²SCAN+rVV10, touch or overlap only slightly, and that functional can close a real gap."]}, "run_times": {"this_property": ["r²SCAN single point (9 atoms, 64 k-points, spin-polarised, light settings): 18 s on 4 vCPUs (AMD EPYC).", "r²SCAN single point with exchange couplings (9 atoms, 405 k-points, spin-polarised): 24 min on 16 vCPUs (AMD EPYC).", "UppASD, classical Heisenberg Monte Carlo temperature scan with the model's ground state (2 spins and 95 couplings per cell, supercells of some thousands of spins): 68 s on 16 vCPUs (AMD EPYC).", "Together these used 6.7 vCPU-hours."]}}